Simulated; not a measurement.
{"formula": "Sc3Pd4In", "space_group": "R-3m", "property": "electric field gradients and quadrupole couplings", "method": {"name": "r²SCAN", "program": "our DFT code", "known_error": "In our tests on 74 crystals, 83 quadrupole couplings of various elements lay typically 10% from the measured ones, and within 25% four times in five, though small ones can be far off."}, "notes": ["The gradients are for atoms at rest. Vzz is the tensor's principal value of largest size. A coupling is the size of eQVzz/h, for the isotope's tabulated quadrupole moment Q (Stone, IAEA, INDC(NDS)-0833, 2021). A site's number counts its element's sites in the structure's order.", "Spin–orbit coupling is left out, which can move the gradients at and beside In. In our tests it moved some heavy elements' by next to nothing, and Bi's in Bi₂Se₃ by over half."], "caution": "Some of these results are doubtful; see the notes after them.", "structure": {"cell": {"a": 4.637, "c": 22.761}, "sites": [["Sc", "3a", 0, 0, 0], ["Sc", "6c", 0, 0, 0.2465], ["Pd", "6c", 0, 0, 0.1201], ["Pd", "6c", 0, 0, 0.3716], ["In", "3b", 0, 0, 0.5]], "relaxed_in": "r²SCAN", "starting_structure": "a guess, made by putting other elements into another crystal's structure, and relaxing or resizing it with learned potentials"}, "values": {"sites": {"Sc1": {"Vzz_1e21_V_per_m2": 0.3, "asymmetry": 0.0, "isotope": "45Sc", "quadrupole_coupling_size_MHz": 1.62, "highest_NQR_line_MHz": 0.347}, "Sc2": {"Vzz_1e21_V_per_m2": 0.35, "asymmetry": 0.0, "isotope": "45Sc", "quadrupole_coupling_size_MHz": 1.88, "highest_NQR_line_MHz": 0.402}, "Pd1": {"Vzz_1e21_V_per_m2": 5.17, "asymmetry": 0.0, "isotope": "105Pd", "quadrupole_coupling_size_MHz": 82.5, "highest_NQR_line_MHz": 24.7}, "Pd2": {"Vzz_1e21_V_per_m2": -2.25, "asymmetry": 0.0, "isotope": "105Pd", "quadrupole_coupling_size_MHz": 35.8, "highest_NQR_line_MHz": 10.8}, "In": {"Vzz_1e21_V_per_m2": 1.01, "asymmetry": 0.0, "Vzz_axis": "along c (towards a neighbouring Pd)", "isotope": "115In", "quadrupole_coupling_size_MHz": 18.9, "highest_NQR_line_MHz": 3.15}}}, "ground_state": {"method": "r²SCAN", "program": "our DFT code", "energy_above_hull_meV_per_atom": 2, "magnetic_order": "none"}, "notes_on_the_results": {"notes": ["At In, a coarser mesh of k-points changes the gradient by 5%.", "By Löwdin's projections, In's p orbital along the axis of Vzz holds 0.90 electrons, and the two across it 0.89 each on average. These counts move charge from anions to cations, so they compare only between sites with like neighbours, and to about 0.03 electron. In our tests an imbalance of under 0.2 electron followed the gradient poorly.", "The gradient at Pd1 and Pd2 is what is left of large parts that cancel. In our repeats of gradients over 0.3 × 10²¹ V/m² that passed our other checks, our DFT code's and VASP's sizes differed by over a quarter at 3 of 36 sites of Pd and 12 of 55 of Pt.", "At Sc1, Sc2, Pd1 and Pd2, a coarser mesh of k-points may change the gradient by up to a quarter, or by 0.04 × 10²¹ V/m² where it is small.", "The remaining notes are on the crystal's structure and ground state.", "Learned potentials relaxed some other structures of this formula and put them higher, and DFT didn't calculate them, so one may still be lower."]}, "run_times": {"this_property": ["Our DFT code, r²SCAN single point with electric field gradients (8 atoms, 2,916 k-points): 14 s on 16 vCPUs (AMD EPYC).", "Our DFT code, r²SCAN single point with electric field gradients (8 atoms, 1,372 k-points): 25 s on 4 vCPUs (AMD EPYC).", "Our DFT code, r²SCAN single point (8 atoms, 784 k-points): 27 s on 4 vCPUs (AMD EPYC).", "Together these used 7.2 vCPU-minutes."]}}